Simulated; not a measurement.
{"formula": "ZrCoZn2", "space_group": "Pmmn", "property": "relaxed structure and formation energy", "method": {"name": "r²SCAN", "program": "dft", "known_error": "On magnetic metals in our tests, it missed measured formation enthalpies by 0.08 eV per atom and volumes by 2% on average. Its competing phases and elements may have used any of our builds. Put on one zero, their energies agreed within 0.13 meV per atom in nine of ten, but about one magnetic run in fifty ended in another state."}, "notes": ["A learned potential took the relaxation's first steps, and DFT finished it. No distortion of lower symmetry was looked for, except any that an order of spins or orbitals brings, so the crystal may be unstable against one.", "The hull is built from a list of measured and predicted phases of these elements, in the same method. Most of those were relaxed by a learned potential and then loosely by DFT, which in a few left the potential's cell as it was.", "In our tests the cohesive energies of 22 transition metals missed by 0.4 eV per atom on average, and a compound carries its elements' errors in proportion.", "The states at the Fermi level are averaged over about 0.1 eV.", "The formation energy is relative to ω-Zr (lower in r²SCAN than its usual form), ferromagnetic fcc Co (lower in r²SCAN than its usual form) and hcp Zn.", "Our list of phases has no other structure of this formula, so none was compared.", "r²SCAN puts the magnetic metals Cr, Fe and Co too low in energy beside many of their compounds, so one that has been made can seem unstable, most of all where that element is among its competing phases. In our tests, the formation energies of CoSb, Co₂P, Zr₂Co, HfCo₂, FeGe, FeSi and Cr₃Si lay about 0.1 to 0.2 eV per atom above measured ones, but those of Pt's alloys with Cr or Fe (CrPt₃, FePt, FePt₃ and Fe₃Pt) lay about as far below.", "r²SCAN can give a metal moments that are too large, or that the real one lacks, and can choose the wrong order."], "caution": "Some of these results are doubtful; see the notes after them.", "structure": {"origin_choice": 2, "cell": {"a": 4.117, "b": 5.364, "c": 5.516}, "sites": [["Zr", "2a", 0.25, 0.25, 0.0799], ["Co", "2b", 0.25, 0.75, 0.2329], ["Zn", "4e", 0.25, 0.0045, 0.627]], "relaxed_in": "r²SCAN", "before_relaxation": {"source": "a calculated one from the Alexandria database", "space_group": "Pmmn", "origin_choice": 2, "cell": {"a": 4.138, "b": 5.431, "c": 5.505}, "sites": [["Zr", "2a", 0.25, 0.25, 0.0775], ["Co", "2b", 0.25, 0.75, 0.226], ["Zn", "4e", 0.25, 0.0022, 0.628]]}}, "values": {"formation_energy_eV_per_atom": -0.219, "energy_above_hull_meV_per_atom": 71, "cohesive_energy_eV_per_atom": 3.56, "band_gap_eV": 0.0, "states_at_fermi_level_per_eV_per_atom": 0.59, "unenhanced_sommerfeld_coefficient_mJ_per_K2_per_mol_of_atoms": 1.4, "density_g_per_cm3": 7.66, "volume_Å3_per_atom": 15.23, "magnetic_order": "antiferromagnetic", "kind_of_order_is_decided_in_this_method": true, "net_moment_μB_per_formula_unit": 0.0, "dimensions_of_bonding": 3, "is_polar": false, "nearest_neighbours_Å": {"Zn–Zn": 2.49, "Co–Zn": 2.56, "Zr–Co": 2.69}, "neighbours": {"Zr": "4 Co (2 at 2.69 and 2 at 2.81 Å), 8 Zn (2 at 2.82, 4 at 2.95 and 2 at 3.29 Å) and 4 Zr at 3.49 Å", "Co": "6 Zn (4 at 2.56 and 2 at 2.57 Å) and 4 Zr (2 at 2.69 and 2 at 2.81 Å)", "Zn": "4 Zn (2 at 2.49, 1 at 2.63 and 1 at 2.73 Å), 3 Co (2 at 2.56 and 1 at 2.57 Å) and 3 Zr (1 at 2.82 and 2 at 2.95 Å)"}, "lowest_mixture_of_other_formulas": [{"formula": "ZrZn3", "space_group": "P6_3/mmc", "share_of_atoms": 0.522, "formation_energy_eV_per_atom": -0.322, "structure_is_from": "the Materials Project"}, {"formula": "Zr6Co23", "space_group": "Fm-3m", "share_of_atoms": 0.315, "formation_energy_eV_per_atom": -0.195, "structure_is_from": "the Materials Project"}, {"formula": "ZrZn2", "space_group": "Fd-3m", "share_of_atoms": 0.163, "formation_energy_eV_per_atom": -0.374, "structure_is_from": "the Materials Project"}], "energy_above_that_mixture_meV_per_atom": 71}, "notes_on_the_results": {"notes": ["In its magnetic order, a distortion shifts atoms by up to 0.01 Å, which is averaged out in the structure that is given."]}, "run_times": {"relaxation_and_ground_state": ["The learned potential PET-OMat, first guess at the structure, which DFT may not use (8 atoms): 9 s on 4 vCPUs (Intel Xeon).", "r²SCAN single point, 8 runs (8 atoms): from 7 s (350 k-points, light settings) to 29 s (504 k-points, spin-polarised, light settings) on 4 vCPUs (AMD EPYC), summing to 2.7 min.", "r²SCAN single point, 14 runs (spin-polarised): from 12 s (16 atoms, 192 k-points, light settings) to 71 s (32 atoms, 180 k-points) on 16 vCPUs (AMD EPYC), summing to 6.0 min.", "r²SCAN relaxation, 3 runs (spin-polarised): from 14 s (8 atoms, 300 k-points, 6 steps) to 2.0 min (32 atoms, 105 k-points, 6 steps) on 16 vCPUs (AMD EPYC), summing to 2.6 min.", "r²SCAN single point with band energies (32 atoms, 180 k-points, bands at 152 k-points, spin-polarised): 3.1 min on 16 vCPUs (AMD EPYC).", "Together these used 3.3 vCPU-hours."]}}